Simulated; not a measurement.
{"formula": "Pr2CuO4", "space_group": "Cmce", "property": "orbital make-up of the electronic states", "method": {"name": "r²SCAN+U (U = 3 eV on Cu), with Löwdin's projections of the states", "program": "our DFT code", "known_error": "In our tests on eleven compounds of Cr to Ni, VASP's U, which acts on other orbitals than our DFT code's, gave the d states 1 to 9 points more of the valence edge, in one made the lowest empty state another band's, and moved the d states' centre up by up to 0.4 eV and the anion's p down by up to 0.6 in the five where those were compared, while another choice of orbitals often changes a share by 10 to 60% of itself."}, "notes": ["Our DFT code projects the states on free atoms' orbitals, made orthogonal by Löwdin's method, and our own script averages over energy, so counts and shares are approximate.", "A shell's centre is the mean energy of the middle 80% of its filled states, over all its element's atoms, and its marks are the means around their 10% and 90% points. Its count includes its share of the bonds, so a formally empty shell has one too.", "What a shell has below the lowest energy that is counted, as in the 2s bands of N, O and F, is left out, so its count can be short.", "Energies are from the valence-band top, and states are counted down to −12 eV. A shell may have gaps between its marks, so its centre is a mean and needn't be a level. Weight in a distant band can pull a mark far out, and the centre too.", "The U lowers the filled states of the shell that it acts on and raises the empty ones, so these figures depend on its size.", "The shares of the highest filled and the lowest empty state are means over any states that are degenerate with them. Those within 0.3 eV can differ, since a flatter band nearby can outweigh that state.", "The rest of the states lies in shells that aren't named, such as most elements' outer s, or in no orbital, as between the atoms. Most metals' empty p shells aren't projected on, so their neighbours' counts and shares take in part of that weight.", "The d shell of Pr is wide enough to take in part of the neighbours' states, so its weight in the filled states can be too high.", "The remaining notes are on the crystal's structure and ground state.", "A real form can lie above another if it is made at high pressure or temperature. DFT can also misrank two forms, as r²SCAN puts rutile above anatase, and hcp Co above bcc.", "Pr is calculated as trivalent, with its 4f electrons held in the core, so their moment and levels are left out. Its PAW file is pslibrary's, regenerated with an added f projector that was set by agreement with VASP.", "Pr's filled 4f level can really lie above the anions' bands, and narrow the gap greatly.", "In our tests on ten oxides and oxychlorides of divalent Cu, the gap in r²SCAN with a U missed measured ones by 0.4 eV on average, and was from 1.0 too narrow to 0.4 too wide.", "r²SCAN+U can choose the wrong magnetic order, or give one to a crystal that really has none."], "caution": "The crystal's structure or ground state is in some doubt; see the notes after the results.", "values": {"filled_shells": {"Pr 5d": {"electrons_per_atom": 1.3, "centre_eV": -3.04, "lower_mark_eV": -5.0, "upper_mark_eV": -1.6}, "Cu 3d": {"electrons_per_atom": 9.2, "centre_eV": -3.53, "lower_mark_eV": -5.7, "upper_mark_eV": -1.2}, "O 2p": {"electrons_per_atom": 5.0, "centre_eV": -2.66, "lower_mark_eV": -5.2, "upper_mark_eV": -1.1}}, "shares_within_0.3_eV_of_the_valence_band_top_percent": {"O 2p": 61, "Cu 3d": 31, "Pr 5d": 2, "the rest": 5}, "shares_within_0.3_eV_of_the_conduction_band_bottom_percent": {"Cu 3d": 65, "O 2p": 23, "Pr 5d": 1, "the rest": 11}, "shares_of_the_highest_filled_state_percent": {"O 2p": 74, "Cu 3d": 23, "the rest": 3}, "shares_of_the_lowest_empty_state_percent": {"Cu 3d": 67, "O 2p": 19, "Pr 5d": 1, "the rest": 13}}, "structure": {"cell": {"a": 5.279, "b": 12.957, "c": 5.467}, "sites": [["Pr", "8f", 0, 0.1382, 0.4871], ["Cu", "4a", 0, 0, 0], ["O", "8e", 0.25, 0.4876, 0.25], ["O", "8f", 0, 0.1842, 0.0561]], "relaxed_in": "r²SCAN+U (U = 3 eV on Cu)", "starting_structure": "a calculated one from the Materials Project"}, "ground_state": {"method": "r²SCAN+U", "program": "our DFT code", "energy_above_hull_meV_per_atom": 24, "magnetic_order_without_4f_moments": "antiferromagnetic"}, "notes_on_the_results": {"notes": ["The remaining notes are on the crystal's structure and ground state.", "The crystal lies 24 meV per atom above another structure of this formula, a measured one (COD 1539848) in space group I4/mmm.", "The electrons with a U may settle in several states, and this is the lowest that a search found in this cell."]}, "run_times": {"this_property": ["Our DFT code, r²SCAN+U single point with density of states (14 atoms, 5×5×5 k-mesh, 1,440-point k-mesh for the density of states, spin-polarised): 73 s on 16 vCPUs (AMD EPYC)."]}}